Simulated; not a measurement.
{"formula": "LiY5Mo2O12", "space_group": "Cm", "property": "effective masses", "method": {"name": "r²SCAN+U without spin–orbit coupling or phonons, as the bare bands' conductivity masses, averaged over each edge's carriers at 300 K", "program": "The DFT code and BoltzTraP2 26.3.1"}, "notes": ["A carrier's mass is the harmonic mean over directions.", "The distance to the next band is the least at one k-point, among the states within 0.1 eV of the edge.", "The masses are averaged over magnetic domains.", "The moments are held in their order, which a real crystal may have lost at 300 K. Another order, even of nearly the same energy, can halve or double a heavy mass.", "Values are capped at 50 mₑ. A heavier mass is only rough, and the interpolation's noise can make it far too light.", "These masses can depend strongly on the U, and with the same U two codes differed by a quarter in one of our tests. Real carriers in such a crystal may hop as small polarons, which are left out.", "The remaining notes are on the crystal's structure and ground state.", "The gap in r²SCAN+U may be too narrow, but a U on Mo or W can also open a gap in a crystal that is really a metal.", "r²SCAN+U can choose the wrong magnetic order, or give one to a crystal that really has none."], "caution": "Some of these results are doubtful; see the notes after them.", "values": {"electron_mass_mₑ": 17, "electron_masses_by_direction_mₑ": {"at 4° from a": 8.6, "along b": 20, "at 4° from the normal to the ab plane": "over 50"}, "electron_density_of_states_mass_mₑ": 9.0, "effective_density_of_conduction_states_at_300_K_per_cm3": 6.7e+20, "distance_to_the_next_conduction_band_of_its_spin_eV": 0.22, "hole_mass_mₑ": "over 50", "hole_masses_by_direction_mₑ": {"at 19° from a": 38, "at 19° from the normal to the ab plane": "over 50", "along b": "over 50"}, "hole_density_of_states_mass_mₑ": 17, "effective_density_of_valence_states_at_300_K_per_cm3": 1.8e+21, "distance_to_the_next_valence_band_of_its_spin_eV": 0.05}, "structure": {"cell": {"a": 12.374, "b": 5.803, "c": 7.472, "beta": 107.23}, "sites": [["Li", "2a", 0.002, 0, 0.0045], ["Y", "2a", 0.1529, 0, 0.7745], ["Y", "2a", 0.1648, 0, 0.3245], ["Y", "2a", 0.5376, 0, 0.4962], ["Y", "2a", 0.536, 0, 0.9649], ["Y", "2a", 0.8408, 0, 0.6315], ["Mo", "4b", 0.3421, 0.27, 0.1376], ["O", "2a", 0.3454, 0, 0.9566], ["O", "2a", 0.3476, 0, 0.331], ["O", "2a", 0.8408, 0, 0.3339], ["O", "2a", 0.846, 0, 0.9278], ["O", "4b", 0.0109, 0.247, 0.2072], ["O", "4b", 0.1764, 0.234, 0.0465], ["O", "4b", 0.1879, 0.2506, 0.5606], ["O", "4b", 0.4988, 0.2538, 0.7162]], "relaxed_in": "r²SCAN+U (U = 2.7 eV on Mo)", "starting_structure": "a calculated one from the Materials Project"}, "ground_state": {"method": "r²SCAN+U", "program": "dft", "energy_above_hull_meV_per_atom": 47, "magnetic_order": "antiferromagnetic"}, "notes_on_the_results": {"notes": ["Electrons: 8.57 mₑ at 4° from a, 19.7 along b and 73 at 4° from the normal to the ab plane, with a harmonic mean of 16.6. Their density-of-states mass, with all bands and valleys, is 8.97 mₑ. At the edge's own wavevector, the next band of its spin lies 0.36 eV higher. Among the states within 0.1 eV of the edge, that vertical distance falls to about 0.22 eV.", "Holes: 37.8 mₑ at 19° from a, 67 at 19° from the normal to the ab plane and 170 along b, with a harmonic mean of 64. Their density-of-states mass, with all bands and valleys, is 17.4 mₑ. At the edge's own wavevector, the next band of its spin lies 0.17 eV lower. Among the states within 0.1 eV of the edge, that vertical distance falls to about 0.05 eV.", "The magnetic cell is twice as large as the crystal's primitive cell. That folds the bands, so the next band can be the same one, brought from another wavevector.", "The remaining notes are on the crystal's structure and ground state.", "The crystal lies 47 meV per atom above another structure of this formula, one from the Materials Project in space group P-1.", "A U works against bonds between atoms of Mo or W, and favours moments in their place: in our tests with r²SCAN, it removed the pairs of MoO₂'s measured structure, and took the real La₂Mo₂O₇ from 9 to 67 meV per atom above the hull. This crystal has such bonds, so its energy above the hull is probably too high. Here such atoms have moments and lie near enough to bond, so those moments, the structure and any gap may be false."], "on_the_method": {"known_error": "We have no test on magnets or on bands as narrow as its electrons' and holes', whose masses depend strongly on the functional and the U, and whose real carriers often hop as small polarons."}}, "run_times": {"this_property": ["r²SCAN+U single point with band energies, 5 runs (40 atoms, 80 k-points, spin-polarised): from 2.1 min (bands at 1 k-point) to 16 min (bands at 320 k-points) on 16 vCPUs (Intel Xeon), summing to 39 min.", "BoltzTraP2, band interpolation and Boltzmann transport (40 atoms, 8 bands, 124 irreducible k-points): 3 s on 4 vCPUs (AMD EPYC).", "Together these used 10 vCPU-hours."]}}